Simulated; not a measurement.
{"formula": "KTl2ReBr8", "space_group": "P2/m", "property": "magnetic ordering temperature, exchange couplings and magnons", "method": {"name": "r²SCAN linear response, with a classical Monte Carlo", "program": "The DFT code and UppASD 6.0.2"}, "notes": ["These values belong to the calculated collinear order, which may well not be the real one, and another order would have others.", "The spins are turned slightly, with all the electrons free to relax, and the energy is mapped on E = −Σ J e·e over pairs of unit vectors, so a positive J favours parallel spins.", "The Curie–Weiss temperature is much rougher than an ordering temperature, and can have the wrong sign where couplings compete.", "A coupling's neighbours are the number of such pairs that an atom of its first site has, on average.", "The values leave out spin–orbit coupling.", "The remaining notes are on the crystal's structure and ground state.", "Without a U, r²SCAN+rVV10 can turn an insulating oxide or halide with moments into a metal.", "The magnetic orders were compared without spin–orbit coupling, which is strong on Re, and can change which is lowest.", "r²SCAN+rVV10 can give a metal moments that are too large, or that the real one lacks, and can choose the wrong order."], "caution": "Some of these results are doubtful; see the notes after them.", "values": {"curie_temperature_K": 191, "mean_field_temperature_K": 280, "curie_weiss_temperature_K": 280, "model_keeps_the_order": true, "magnon_bandwidth_meV": 135, "spin_wave_stiffness_meV_Å2": 651, "exchange_stiffness_pJ_per_m": 1.3, "mean_spins_with_what_they_induce_μB": {"Re": 2.0}, "chief_couplings": [{"pair": "Re–Re", "distance_Å": 6.19, "neighbours": 2, "J_meV": 9.2}, {"pair": "Re–Re", "distance_Å": 7.52, "neighbours": 2, "J_meV": 21.4}, {"pair": "Re–Re", "distance_Å": 7.68, "neighbours": 2, "J_meV": -0.6}, {"pair": "Re–Re", "distance_Å": 9.21, "neighbours": 2, "J_meV": 1.3}, {"pair": "Re–Re", "distance_Å": 11.89, "neighbours": 4, "J_meV": 0.9}, {"pair": "Re–Re", "distance_Å": 11.99, "neighbours": 4, "J_meV": 0.8}]}, "structure": {"cell": {"a": 6.189, "b": 9.207, "c": 7.522, "beta": 112.7}, "sites": [["K", "1a", 0, 0, 0], ["Tl", "2k", 0, 0.2424, 0.5], ["Re", "1b", 0, 0.5, 0], ["Br", "2m", 0.3097, 0, 0.7248], ["Br", "2n", 0.2393, 0.5, 0.8022], ["Br", "4o", 0.2587, 0.3076, 0.2151]], "relaxed_in": "r²SCAN+rVV10", "starting_structure": "a calculated one from the Alexandria database"}, "ground_state": {"method": "r²SCAN+rVV10", "program": "dft", "energy_above_hull_meV_per_atom": 89, "magnetic_order": "ferromagnetic"}, "notes_on_the_results": {"notes": ["An oxide or a halide without a gap is often a false metal, whose couplings can be far from the real crystal's.", "In this calculation it is a metal.", "All of one atom's couplings add up to: Re +72.5 meV. The model fades them out between 12 and 24 Å, and each sum is of the faded ones, though the chief couplings are given whole.", "In the model this order is stable against every small turn, so no spiral, canting or other order lies lower.", "The magnons are from linear spin-wave theory without anisotropy. Their stiffness is the geometric mean of three principal values that run from 370 to 1500 meV Å². The higher magnons would be broadened by the electrons' spin flips.", "The response is on a k-mesh of 252 points, with a smearing of 0.1 eV.", "A metal's distant couplings converge slowly. In our test on 142 metals of up to 16 atoms, by the force theorem, a k-mesh 1.5 times as fine, with the couplings faded out by 36 Å, changed the mean-field temperature by a median 1%. It changed those stiffnesses and magnon speeds that we would give as values by a median 3%, and one in ten by over 14%, and it reversed the order's stability against small turns in 9 of the metals.", "The remaining notes are on the crystal's structure and ground state.", "The crystal's strongest bonds, judged by their lengths, formed layers before its relaxation, and now form a three-dimensional network.", "The ground state's Fermi level lies about 0.4 eV below a gap of about 0.3 eV, with 1 hole between them for every 12 atoms."]}, "run_times": {"this_property": ["r²SCAN single point (12 atoms, 40 k-points, spin-polarised, light settings): 24 s on 4 vCPUs (Intel Xeon).", "r²SCAN single point with exchange couplings (12 atoms, 252 k-points, spin-polarised): 9.9 min on 8 vCPUs (Intel Xeon).", "UppASD, classical Heisenberg Monte Carlo temperature scan with the model's ground state and spin waves (1 spin and 74 couplings per cell, supercells of some thousands of spins): 96 s on 2 vCPUs (AMD EPYC).", "Together these used 84 vCPU-minutes."]}}